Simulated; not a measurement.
{"material": "amorphous Ca₀.₆Sr₀.₄O₁ on GaN", "family": "amorphous insulators on GaN and silicon carbide", "design": {"channel": "GaN", "host": "Ca", "guest": "Sr", "share": 0.4, "nitrogen": 0}, "what": "one periodic stack of amorphous Ca₀.₆Sr₀.₄O₁ and GaN(0001), with two interfaces", "formula": "Ca33Ga120Sr22H18N120O64", "method": "Quenched from the melt with the learned potential PET-MAD, and partly relaxed in r²SCAN with the channel's inner planes held. The barriers use this stack's line-up, HSE06 edges for the channel, and dielectric-dependent PBE0 edges for the vibrating glass. The channel is two mirrored halves, whose backs are capped with hydrogen and face each other across a gap.", "check_against_measurements": {"summary": "Barriers for holes were compared with 18 photoemission values from three groups, mostly of simple oxides on GaN. A change of insulator within one group's values was 0.63 eV off, against 1.03 eV for predicting no change, but among the metal oxides alone it was hardly better than predicting no change. Barriers for electrons failed the same check (1.6 eV off, no better than no change), and oxynitrides, the interface's own dipole and the other properties are unchecked.", "properties": {"barrier for holes": {"bar": "missed, with an error in a change of 0.63 eV, where 0.5 was allowed and predicting no change gives 1.03", "least_change_taken_as_resolved": "0.65 eV"}}, "failed": {"barrier for electrons": "an error in a change of 1.63 eV, against a bar of 0.50 and 1.60 for predicting no change"}}, "known_limit": "Against 12 measured cases on GaN and SiC, ten of this method's conduction edges were within about 0.8 eV, as often high as low. MgO's was about 3 eV too low, and that of an oxide of Al and Ti 1.5 eV too high. So a change in the barrier for electrons between insulators was no better than predicting none.", "caveats": ["By our own rule, a cell is partly crystallised if its cations' strongest Bragg peak is over half a perfect crystal's. Glassy ones have 0.15 to 0.4 of it, and some lie between.", "The hybrid's gaps of these glasses can miss those of real films by about 2 eV either way. Silica's is 9.9 eV against a measured 8.9 (Afanas'ev and Stesmans, 2000), and MgO's barriers on GaN are 2.3 eV for holes and 0.1 for electrons, against a measured 1.2 and 2.8 (Supardan and colleagues, 2019)."], "caution": "Some of these results are doubtful; see the notes after them.", "quench_ps": 13.8, "partly_crystallised": false, "strongest_bragg_peak_of_the_cations": 0.44, "barriers_ev": {"electrons": 0.956, "holes": 0.437}, "r2scan_gap_at_one_k_point_ev": 1.347, "largest_force_left_ev_angstrom": 0.052, "structure_from_learned_potential": {"lattice_angstrom": [[9.567, 5.524, 0.0], [-9.567, 5.524, 0.0], [0.0, 0.0, 52.449]], "sites_fractional": [["Ga", 0.9984, 0.4984, 0.5293], ["Ga", 0.1691, 0.8479, 0.5372], ["Ga", 0.9851, 0.9929, 0.5369], ["Ga", 0.1755, 0.3305, 0.5363], ["Ga", 0.3177, 0.6615, 0.5367], ["Ga", 0.3317, 0.1665, 0.5275], ["Ga", 0.5044, 0.5155, 0.5372], ["Ga", 0.6659, 0.8343, 0.5274], ["Ga", 0.507, 0.9966, 0.5362], ["Ga", 0.6528, 0.3298, 0.5374], ["Ga", 0.8417, 0.6633, 0.5371], ["Ga", 0.839, 0.1874, 0.5363], ["N", 0.16, 0.6751, 0.5225], ["N", 0.3424, 0.0027, 0.5224], ["N", 0.1575, 0.1561, 0.5224], ["N", 0.3337, 0.5037, 0.5235], ["N", 0.4915, 0.8239, 0.5223], ["N", 0.4948, 0.3423, 0.5225], ["N", 0.6775, 0.6707, 0.5224], ["N", 0.8289, 0.011, 0.5227], ["N", 0.665, 0.1702, 0.5235], ["N", 0.8254, 0.4907, 0.5228], ["N", 0.9984, 0.8347, 0.5234], ["N", 0.0127, 0.338, 0.5217], ["Ga", 0.1673, 0.6691, 0.4852], ["Ga", 0.3343, 0.998, 0.4849], ["Ga", 0.1634, 0.1653, 0.4849], ["Ga", 0.3335, 0.5007, 0.4863], ["Ga", 0.4967, 0.832, 0.4848], ["Ga", 0.5017, 0.3366, 0.4851], ["Ga", 0.6681, 0.6649, 0.485], ["Ga", 0.8351, 0.0037, 0.4851], ["Ga", 0.6665, 0.1673, 0.4863], ["Ga", 0.8308, 0.4988, 0.4853], ["Ga", 0.9999, 0.8334, 0.4863], ["Ga", 0.0017, 0.3326, 0.4847], ["N", 0.0, 0.5, 0.4732], ["N", 0.1667, 0.8333, 0.4732], ["N", 0.0, 0.0, 0.4732], ["N", 0.1667, 0.3333, 0.4732], ["N", 0.3333, 0.6667, 0.4732], ["N", 0.3333, 0.1667, 0.4732], ["N", 0.5, 0.5, 0.4732], ["N", 0.6667, 0.8333, 0.4732], ["N", 0.5, 0.0, 0.4732], ["N", 0.6667, 0.3333, 0.4732], ["N", 0.8333, 0.6667, 0.4732], ["N", 0.8333, 0.1667, 0.4732], ["Ga", 0.0, 0.5, 0.4359], ["Ga", 0.1667, 0.8333, 0.4359], ["Ga", 0.0, 0.0, 0.4359], ["Ga", 0.1667, 0.3333, 0.4359], ["Ga", 0.3333, 0.6667, 0.4359], ["Ga", 0.3333, 0.1667, 0.4359], ["Ga", 0.5, 0.5, 0.4359], ["Ga", 0.6667, 0.8333, 0.4359], ["Ga", 0.5, 0.0, 0.4359], ["Ga", 0.6667, 0.3333, 0.4359], ["Ga", 0.8333, 0.6667, 0.4359], ["Ga", 0.8333, 0.1667, 0.4359], ["N", 0.1667, 0.6667, 0.4237], ["N", 0.3333, 1.0, 0.4237], ["N", 0.1667, 0.1667, 0.4237], ["N", 0.3333, 0.5, 0.4237], ["N", 0.5, 0.8333, 0.4237], ["N", 0.5, 0.3333, 0.4237], ["N", 0.6667, 0.6667, 0.4237], ["N", 0.8333, 1.0, 0.4237], ["N", 0.6667, 0.1667, 0.4237], ["N", 0.8333, 0.5, 0.4237], ["N", 0.0, 0.8333, 0.4237], ["N", 1.0, 0.3333, 0.4237], ["Ga", 0.1667, 0.6667, 0.3864], ["Ga", 0.3333, 1.0, 0.3864], ["Ga", 0.1667, 0.1667, 0.3864], ["Ga", 0.3333, 0.5, 0.3864], ["Ga", 0.5, 0.8333, 0.3864], ["Ga", 0.5, 0.3333, 0.3864], ["Ga", 0.6667, 0.6667, 0.3864], ["Ga", 0.8333, 1.0, 0.3864], ["Ga", 0.6667, 0.1667, 0.3864], ["Ga", 0.8333, 0.5, 0.3864], ["Ga", 0.0, 0.8333, 0.3864], ["Ga", 1.0, 0.3333, 0.3864], ["N", 0.0, 0.5, 0.3742], ["N", 0.1667, 0.8333, 0.3742], ["N", 0.0, 0.0, 0.3742], ["N", 0.1667, 0.3333, 0.3742], ["N", 0.3333, 0.6667, 0.3742], ["N", 0.3333, 0.1667, 0.3742], ["N", 0.5, 0.5, 0.3742], ["N", 0.6667, 0.8333, 0.3742], ["N", 0.5, 0.0, 0.3742], ["N", 0.6667, 0.3333, 0.3742], ["N", 0.8333, 0.6667, 0.3742], ["N", 0.8333, 0.1667, 0.3742], ["Ga", 0.0, 0.5, 0.3369], ["Ga", 0.1667, 0.8333, 0.3369], ["Ga", 0.0, 0.0, 0.3369], ["Ga", 0.1667, 0.3333, 0.3369], ["Ga", 0.3333, 0.6667, 0.3369], ["Ga", 0.3333, 0.1667, 0.3369], ["Ga", 0.5, 0.5, 0.3369], ["Ga", 0.6667, 0.8333, 0.3369], ["Ga", 0.5, 0.0, 0.3369], ["Ga", 0.6667, 0.3333, 0.3369], ["Ga", 0.8333, 0.6667, 0.3369], ["Ga", 0.8333, 0.1667, 0.3369], ["N", 0.1667, 0.6667, 0.3247], ["N", 0.3333, 1.0, 0.3247], ["N", 0.1667, 0.1667, 0.3247], ["N", 0.3333, 0.5, 0.3247], ["N", 0.5, 0.8333, 0.3247], ["N", 0.5, 0.3333, 0.3247], ["N", 0.6667, 0.6667, 0.3247], ["N", 0.8333, 1.0, 0.3247], ["N", 0.6667, 0.1667, 0.3247], ["N", 0.8333, 0.5, 0.3247], ["N", 0.0, 0.8333, 0.3247], ["N", 1.0, 0.3333, 0.3247], ["H", 0.3333, 1.0, 0.3052], ["H", 0.1667, 0.1667, 0.3052], ["H", 0.3333, 0.5, 0.3052], ["H", 0.5, 0.8333, 0.3052], ["H", 0.6667, 0.6667, 0.3052], ["H", 0.6667, 0.1667, 0.3052], ["H", 0.8333, 0.5, 0.3052], ["H", 0.0, 0.8333, 0.3052], ["H", 1.0, 0.3333, 0.3052], ["Ga", 0.0112, 0.5146, 0.9994], ["Ga", 0.1694, 0.8389, 0.0068], ["Ga", 0.0014, 0.0007, 0.9971], ["Ga", 0.1642, 0.3381, 0.9963], ["Ga", 0.3341, 0.666, 0.0118], ["Ga", 0.3336, 0.1759, 0.998], ["Ga", 0.5093, 0.5066, 0.9964], ["Ga", 0.6682, 0.8389, 0.9992], ["Ga", 0.4896, 0.9927, 0.9975], ["Ga", 0.6724, 0.324, 0.9977], ["Ga", 0.8339, 0.6638, 0.9986], ["Ga", 0.8401, 0.1674, 0.0002], ["N", 0.1711, 0.6745, 0.0154], ["N", 0.3343, 0.0081, 0.0122], ["N", 0.1642, 0.1712, 0.0108], ["N", 0.3365, 0.4985, 0.0114], ["N", 0.5004, 0.8355, 0.0132], ["N", 0.508, 0.3384, 0.0102], ["N", 0.6701, 0.671, 0.0113], ["N", 0.8368, 0.9985, 0.0124], ["N", 0.6629, 0.1552, 0.0114], ["N", 0.8354, 0.4982, 0.0114], ["N", 0.9993, 0.8324, 0.012], ["N", 0.0045, 0.3432, 0.0118], ["Ga", 0.1636, 0.666, 0.0524], ["Ga", 0.3362, 0.0037, 0.0499], ["Ga", 0.1656, 0.1666, 0.0481], ["Ga", 0.3336, 0.4937, 0.0498], ["Ga", 0.5048, 0.8384, 0.0506], ["Ga", 0.5021, 0.3344, 0.048], ["Ga", 0.6667, 0.667, 0.0485], ["Ga", 0.8345, 0.0001, 0.0491], ["Ga", 0.6668, 0.166, 0.0487], ["Ga", 0.8327, 0.4991, 0.0487], ["Ga", 0.997, 0.8334, 0.0497], ["Ga", 0.001, 0.3344, 0.0488], ["N", 0.0, 0.5, 0.0617], ["N", 0.1667, 0.8333, 0.0617], ["N", 0.0, 0.0, 0.0617], ["N", 0.1667, 0.3333, 0.0617], ["N", 0.3333, 0.6667, 0.0617], ["N", 0.3333, 0.1667, 0.0617], ["N", 0.5, 0.5, 0.0617], ["N", 0.6667, 0.8333, 0.0617], ["N", 0.5, 0.0, 0.0617], ["N", 0.6667, 0.3333, 0.0617], ["N", 0.8333, 0.6667, 0.0617], ["N", 0.8333, 0.1667, 0.0617], ["Ga", 0.0, 0.5, 0.099], ["Ga", 0.1667, 0.8333, 0.099], ["Ga", 0.0, 0.0, 0.099], ["Ga", 0.1667, 0.3333, 0.099], ["Ga", 0.3333, 0.6667, 0.099], ["Ga", 0.3333, 0.1667, 0.099], ["Ga", 0.5, 0.5, 0.099], ["Ga", 0.6667, 0.8333, 0.099], ["Ga", 0.5, 0.0, 0.099], ["Ga", 0.6667, 0.3333, 0.099], ["Ga", 0.8333, 0.6667, 0.099], ["Ga", 0.8333, 0.1667, 0.099], ["N", 0.1667, 0.6667, 0.1112], ["N", 0.3333, 1.0, 0.1112], ["N", 0.1667, 0.1667, 0.1112], ["N", 0.3333, 0.5, 0.1112], ["N", 0.5, 0.8333, 0.1112], ["N", 0.5, 0.3333, 0.1112], ["N", 0.6667, 0.6667, 0.1112], ["N", 0.8333, 1.0, 0.1112], ["N", 0.6667, 0.1667, 0.1112], ["N", 0.8333, 0.5, 0.1112], ["N", 0.0, 0.8333, 0.1112], ["N", 1.0, 0.3333, 0.1112], ["Ga", 0.1667, 0.6667, 0.1486], ["Ga", 0.3333, 1.0, 0.1486], ["Ga", 0.1667, 0.1667, 0.1486], ["Ga", 0.3333, 0.5, 0.1486], ["Ga", 0.5, 0.8333, 0.1486], ["Ga", 0.5, 0.3333, 0.1486], ["Ga", 0.6667, 0.6667, 0.1486], ["Ga", 0.8333, 1.0, 0.1486], ["Ga", 0.6667, 0.1667, 0.1486], ["Ga", 0.8333, 0.5, 0.1486], ["Ga", 0.0, 0.8333, 0.1486], ["Ga", 1.0, 0.3333, 0.1486], ["N", 0.0, 0.5, 0.1608], ["N", 0.1667, 0.8333, 0.1608], ["N", 0.0, 0.0, 0.1608], ["N", 0.1667, 0.3333, 0.1608], ["N", 0.3333, 0.6667, 0.1608], ["N", 0.3333, 0.1667, 0.1608], ["N", 0.5, 0.5, 0.1608], ["N", 0.6667, 0.8333, 0.1608], ["N", 0.5, 0.0, 0.1608], ["N", 0.6667, 0.3333, 0.1608], ["N", 0.8333, 0.6667, 0.1608], ["N", 0.8333, 0.1667, 0.1608], ["Ga", 0.0, 0.5, 0.1981], ["Ga", 0.1667, 0.8333, 0.1981], ["Ga", 0.0, 0.0, 0.1981], ["Ga", 0.1667, 0.3333, 0.1981], ["Ga", 0.3333, 0.6667, 0.1981], ["Ga", 0.3333, 0.1667, 0.1981], ["Ga", 0.5, 0.5, 0.1981], ["Ga", 0.6667, 0.8333, 0.1981], ["Ga", 0.5, 0.0, 0.1981], ["Ga", 0.6667, 0.3333, 0.1981], ["Ga", 0.8333, 0.6667, 0.1981], ["Ga", 0.8333, 0.1667, 0.1981], ["N", 0.1667, 0.6667, 0.2103], ["N", 0.3333, 1.0, 0.2103], ["N", 0.1667, 0.1667, 0.2103], ["N", 0.3333, 0.5, 0.2103], ["N", 0.5, 0.8333, 0.2103], ["N", 0.5, 0.3333, 0.2103], ["N", 0.6667, 0.6667, 0.2103], ["N", 0.8333, 1.0, 0.2103], ["N", 0.6667, 0.1667, 0.2103], ["N", 0.8333, 0.5, 0.2103], ["N", 0.0, 0.8333, 0.2103], ["N", 1.0, 0.3333, 0.2103], ["H", 0.3333, 1.0, 0.2297], ["H", 0.1667, 0.1667, 0.2297], ["H", 0.3333, 0.5, 0.2297], ["H", 0.5, 0.8333, 0.2297], ["H", 0.6667, 0.6667, 0.2297], ["H", 0.6667, 0.1667, 0.2297], ["H", 0.8333, 0.5, 0.2297], ["H", 0.0, 0.8333, 0.2297], ["H", 1.0, 0.3333, 0.2297], ["O", 0.8788, 0.2776, 0.5678], ["Ca", 0.5708, 0.2842, 0.6415], ["Ca", 0.3664, 0.8309, 0.8979], ["O", 0.2009, 0.9201, 0.5698], ["O", 0.7866, 0.4183, 0.6224], ["O", 0.4127, 0.7003, 0.8044], ["O", 0.5276, 0.9355, 0.7209], ["O", 0.9837, 0.9182, 0.7869], ["O", 0.1903, 0.2229, 0.9055], ["O", 0.0968, 0.7287, 0.6189], ["O", 0.0049, 0.1857, 0.674], ["Ca", 0.1905, 0.4782, 0.8101], ["O", 0.6563, 0.8568, 0.6729], ["Sr", 0.0295, 0.5439, 0.7567], ["O", 0.0307, 0.2486, 0.8004], ["O", 0.9565, 0.0093, 0.7315], ["O", 0.5168, 0.5346, 0.9613], ["O", 0.3196, 0.5166, 0.6718], ["O", 0.5403, 0.5306, 0.8653], ["Ca", 0.9481, 0.3775, 0.9468], ["Ca", 0.9942, 0.8358, 0.5935], ["O", 0.0042, 0.5341, 0.6734], ["O", 0.8837, 0.3533, 0.8617], ["O", 0.4508, 0.7469, 0.6198], ["Ca", 0.6816, 0.458, 0.9433], ["Sr", 0.392, 0.6813, 0.9548], ["O", 0.5362, 0.9639, 0.5692], ["Sr", 0.7554, 0.9822, 0.8822], ["O", 0.3023, 0.1177, 0.8534], ["Ca", 0.0281, 0.7518, 0.8046], ["O", 0.3291, 0.1904, 0.964], ["O", 0.8778, 0.496, 0.9196], ["O", 0.5138, 0.3618, 0.9127], ["Ca", 0.3342, 0.8452, 0.593], ["O", 0.7084, 0.9234, 0.7637], ["O", 0.2506, 0.6401, 0.5695], ["Ca", 0.1961, 0.3057, 0.6478], ["Sr", 0.3753, 0.0799, 0.9318], ["O", 0.695, 0.2945, 0.9636], ["O", 0.4582, 0.3982, 0.6241], ["O", 0.2412, 0.8525, 0.7814], ["Sr", 0.5485, 0.6334, 0.6493], ["O", 0.442, 0.077, 0.6201], ["O", 0.6611, 0.8157, 0.8497], ["Ca", 0.7667, 0.702, 0.8598], ["O", 0.9991, 0.8485, 0.6704], ["O", 0.5549, 0.0621, 0.8979], ["O", 0.7784, 0.7327, 0.6218], ["O", 0.9781, 0.7194, 0.7413], ["Sr", 0.2158, 0.9502, 0.6455], ["O", 0.9968, 0.9733, 0.9627], ["Ca", 0.9897, 0.5126, 0.5949], ["Sr", 0.0961, 0.9627, 0.8807], ["Sr", 0.2171, 0.6322, 0.6469], ["Ca", 0.3745, 0.3143, 0.8763], ["O", 0.2116, 0.3021, 0.569], ["O", 0.5932, 0.0618, 0.8219], ["Sr", 0.0939, 0.0935, 0.8227], ["Ca", 0.3675, 0.8679, 0.8154], ["Sr", 0.3322, 0.5142, 0.5949], ["O", 0.6414, 0.85, 0.9648], ["Ca", 0.7579, 0.3058, 0.8959], ["Ca", 0.1059, 0.7521, 0.7035], ["Ca", 0.9344, 0.1352, 0.7638], ["Sr", 0.0685, 0.5997, 0.8589], ["Sr", 0.1033, 0.4182, 0.7032], ["O", 0.8828, 0.2035, 0.9131], ["O", 0.5898, 0.3117, 0.5702], ["O", 0.8767, 0.6334, 0.5703], ["O", 0.0925, 0.4039, 0.6214], ["O", 0.8771, 0.1694, 0.9667], ["O", 0.206, 0.4649, 0.8515], ["O", 0.422, 0.6761, 0.9115], ["O", 0.7707, 0.0521, 0.6209], ["O", 0.791, 0.7934, 0.9027], ["Ca", 0.4726, 0.0648, 0.8572], ["O", 0.1727, 0.3699, 0.9615], ["Ca", 0.5704, 0.6012, 0.9048], ["Sr", 0.3327, 0.1858, 0.5926], ["O", 0.3333, 0.813, 0.8566], ["Ca", 0.342, 0.3543, 0.9393], ["Ca", 0.5639, 0.9642, 0.6475], ["O", 0.6529, 0.1839, 0.6681], ["Ca", 0.7983, 0.8148, 0.9461], ["O", 0.1927, 0.8611, 0.9123], ["Ca", 0.4325, 0.6517, 0.8514], ["Ca", 0.0512, 0.2855, 0.8784], ["Ca", 0.8808, 0.3083, 0.6526], ["Ca", 0.0347, 0.1588, 0.9399], ["Sr", 0.4253, 0.8112, 0.7587], ["O", 0.2334, 0.6467, 0.7258], ["O", 0.2301, 0.996, 0.7138], ["Ca", 0.9088, 0.6422, 0.6478], ["Sr", 0.669, 0.1746, 0.594], ["Sr", 0.4604, 0.0712, 0.7012], ["O", 0.918, 0.9594, 0.5696], ["Sr", 0.6678, 0.0652, 0.9443], ["Sr", 0.6746, 0.8999, 0.8093], ["Sr", 0.7701, 0.0507, 0.7118], ["Ca", 0.0696, 0.0353, 0.6975], ["Ca", 0.4228, 0.7467, 0.697], ["O", 0.9869, 0.7628, 0.8459], ["Sr", 0.9954, 0.177, 0.5955], ["Ca", 0.8684, 0.9501, 0.6497], ["O", 0.9702, 0.0772, 0.8596], ["O", 0.0761, 0.5819, 0.9671], ["Ca", 0.1431, 0.9362, 0.7545], ["O", 0.4363, 0.9464, 0.9638], ["O", 0.8364, 0.6573, 0.9638], ["O", 0.543, 0.5874, 0.5697], ["O", 0.1311, 0.0963, 0.6234], ["Sr", 0.843, 0.2836, 0.8198], ["Ca", 0.6723, 0.5178, 0.595], ["Sr", 0.6669, 0.8422, 0.5924], ["Ca", 0.0235, 0.7, 0.9386], ["O", 0.0197, 0.5372, 0.8053], ["O", 0.9398, 0.3004, 0.7372], ["O", 0.3424, 0.8591, 0.6715], ["Ca", 0.8333, 0.8184, 0.7537]]}, "structure_after_r2scan": {"lattice_angstrom": [[9.567, 5.524, 0.0], [-9.567, 5.524, 0.0], [0.0, 0.0, 52.449]], "sites_fractional": [["Ga", 0.9998, 0.4994, 0.5297], ["Ga", 0.1682, 0.8454, 0.5374], ["Ga", 0.984, 0.9889, 0.5372], ["Ga", 0.1728, 0.3263, 0.5367], ["Ga", 0.317, 0.6583, 0.5368], ["Ga", 0.3323, 0.1665, 0.5283], ["Ga", 0.5034, 0.5122, 0.5372], ["Ga", 0.6668, 0.8338, 0.5283], ["Ga", 0.5051, 0.9928, 0.5366], ["Ga", 0.652, 0.3261, 0.5375], ["Ga", 0.8399, 0.6602, 0.5375], ["Ga", 0.838, 0.1843, 0.5366], ["N", 0.1614, 0.6744, 0.5224], ["N", 0.3413, 0.0017, 0.5228], ["N", 0.157, 0.1535, 0.5224], ["N", 0.332, 0.4997, 0.5237], ["N", 0.4915, 0.8213, 0.5224], ["N", 0.4957, 0.3409, 0.5225], ["N", 0.6763, 0.6693, 0.5228], ["N", 0.8298, 0.0096, 0.5227], ["N", 0.6639, 0.1664, 0.5236], ["N", 0.8253, 0.4886, 0.5229], ["N", 0.9973, 0.8313, 0.5235], ["N", 0.0111, 0.3371, 0.5223], ["Ga", 0.1673, 0.6693, 0.4853], ["Ga", 0.3343, 0.9982, 0.4853], ["Ga", 0.1634, 0.1649, 0.4852], ["Ga", 0.3333, 0.5001, 0.4865], ["Ga", 0.497, 0.8316, 0.4851], ["Ga", 0.5016, 0.3364, 0.4852], ["Ga", 0.6682, 0.665, 0.4854], ["Ga", 0.8351, 0.0035, 0.4853], ["Ga", 0.6663, 0.1668, 0.4865], ["Ga", 0.8308, 0.4985, 0.4856], ["Ga", 0.9997, 0.8329, 0.4865], ["Ga", 0.0017, 0.3327, 0.4852], ["N", 0.0, 0.5, 0.4732], ["N", 0.1667, 0.8333, 0.4732], ["N", 0.0, 0.0, 0.4732], ["N", 0.1667, 0.3333, 0.4732], ["N", 0.3333, 0.6667, 0.4732], ["N", 0.3333, 0.1667, 0.4732], ["N", 0.5, 0.5, 0.4732], ["N", 0.6667, 0.8333, 0.4732], ["N", 0.5, 0.0, 0.4732], ["N", 0.6667, 0.3333, 0.4732], ["N", 0.8333, 0.6667, 0.4732], ["N", 0.8333, 0.1667, 0.4732], ["Ga", 0.0, 0.5, 0.4359], ["Ga", 0.1667, 0.8333, 0.4359], ["Ga", 0.0, 0.0, 0.4359], ["Ga", 0.1667, 0.3333, 0.4359], ["Ga", 0.3333, 0.6667, 0.4359], ["Ga", 0.3333, 0.1667, 0.4359], ["Ga", 0.5, 0.5, 0.4359], ["Ga", 0.6667, 0.8333, 0.4359], ["Ga", 0.5, 0.0, 0.4359], ["Ga", 0.6667, 0.3333, 0.4359], ["Ga", 0.8333, 0.6667, 0.4359], ["Ga", 0.8333, 0.1667, 0.4359], ["N", 0.1667, 0.6667, 0.4237], ["N", 0.3333, 1.0, 0.4237], ["N", 0.1667, 0.1667, 0.4237], ["N", 0.3333, 0.5, 0.4237], ["N", 0.5, 0.8333, 0.4237], ["N", 0.5, 0.3333, 0.4237], ["N", 0.6667, 0.6667, 0.4237], ["N", 0.8333, 1.0, 0.4237], ["N", 0.6667, 0.1667, 0.4237], ["N", 0.8333, 0.5, 0.4237], ["N", 0.0, 0.8333, 0.4237], ["N", 1.0, 0.3333, 0.4237], ["Ga", 0.1667, 0.6667, 0.3864], ["Ga", 0.3333, 1.0, 0.3864], ["Ga", 0.1667, 0.1667, 0.3864], ["Ga", 0.3333, 0.5, 0.3864], ["Ga", 0.5, 0.8333, 0.3864], ["Ga", 0.5, 0.3333, 0.3864], ["Ga", 0.6667, 0.6667, 0.3864], ["Ga", 0.8333, 1.0, 0.3864], ["Ga", 0.6667, 0.1667, 0.3864], ["Ga", 0.8333, 0.5, 0.3864], ["Ga", 0.0, 0.8333, 0.3864], ["Ga", 1.0, 0.3333, 0.3864], ["N", 0.0, 0.5, 0.3742], ["N", 0.1667, 0.8333, 0.3742], ["N", 0.0, 0.0, 0.3742], ["N", 0.1667, 0.3333, 0.3742], ["N", 0.3333, 0.6667, 0.3742], ["N", 0.3333, 0.1667, 0.3742], ["N", 0.5, 0.5, 0.3742], ["N", 0.6667, 0.8333, 0.3742], ["N", 0.5, 0.0, 0.3742], ["N", 0.6667, 0.3333, 0.3742], ["N", 0.8333, 0.6667, 0.3742], ["N", 0.8333, 0.1667, 0.3742], ["Ga", 0.0, 0.5, 0.3369], ["Ga", 0.1667, 0.8333, 0.3369], ["Ga", 0.0, 0.0, 0.3369], ["Ga", 0.1667, 0.3333, 0.3369], ["Ga", 0.3333, 0.6667, 0.3369], ["Ga", 0.3333, 0.1667, 0.3369], ["Ga", 0.5, 0.5, 0.3369], ["Ga", 0.6667, 0.8333, 0.3369], ["Ga", 0.5, 0.0, 0.3369], ["Ga", 0.6667, 0.3333, 0.3369], ["Ga", 0.8333, 0.6667, 0.3369], ["Ga", 0.8333, 0.1667, 0.3369], ["N", 0.1667, 0.6667, 0.3247], ["N", 0.3333, 1.0, 0.3247], ["N", 0.1667, 0.1667, 0.3247], ["N", 0.3333, 0.5, 0.3247], ["N", 0.5, 0.8333, 0.3247], ["N", 0.5, 0.3333, 0.3247], ["N", 0.6667, 0.6667, 0.3247], ["N", 0.8333, 1.0, 0.3247], ["N", 0.6667, 0.1667, 0.3247], ["N", 0.8333, 0.5, 0.3247], ["N", 0.0, 0.8333, 0.3247], ["N", 1.0, 0.3333, 0.3247], ["H", 0.3333, 1.0, 0.3052], ["H", 0.1667, 0.1667, 0.3052], ["H", 0.3333, 0.5, 0.3052], ["H", 0.5, 0.8333, 0.3052], ["H", 0.6667, 0.6667, 0.3052], ["H", 0.6667, 0.1667, 0.3052], ["H", 0.8333, 0.5, 0.3052], ["H", 0.0, 0.8333, 0.3052], ["H", 1.0, 0.3333, 0.3052], ["Ga", 0.0106, 0.5141, 0.9996], ["Ga", 0.1704, 0.8388, 0.0061], ["Ga", 0.0007, 0.9999, 0.9974], ["Ga", 0.1643, 0.3376, 0.9965], ["Ga", 0.3334, 0.666, 0.0116], ["Ga", 0.3326, 0.1753, 0.998], ["Ga", 0.5102, 0.5068, 0.9968], ["Ga", 0.6689, 0.8394, 0.9996], ["Ga", 0.4905, 0.9934, 0.9978], ["Ga", 0.6702, 0.3228, 0.9978], ["Ga", 0.8347, 0.664, 0.9987], ["Ga", 0.841, 0.1681, 0.0004], ["N", 0.1706, 0.6742, 0.0155], ["N", 0.3345, 0.0082, 0.0123], ["N", 0.1637, 0.1708, 0.011], ["N", 0.337, 0.499, 0.0116], ["N", 0.5005, 0.8352, 0.0134], ["N", 0.5071, 0.338, 0.0105], ["N", 0.6712, 0.6716, 0.0115], ["N", 0.8371, 0.9994, 0.0127], ["N", 0.6639, 0.1558, 0.0116], ["N", 0.8347, 0.4973, 0.0113], ["N", 0.0004, 0.8324, 0.012], ["N", 0.0053, 0.3438, 0.012], ["Ga", 0.1637, 0.6662, 0.0522], ["Ga", 0.3358, 0.0036, 0.0497], ["Ga", 0.1654, 0.1667, 0.0481], ["Ga", 0.3337, 0.4939, 0.0497], ["Ga", 0.5047, 0.8382, 0.0505], ["Ga", 0.5019, 0.3342, 0.048], ["Ga", 0.667, 0.667, 0.0485], ["Ga", 0.8345, 0.0002, 0.0491], ["Ga", 0.6668, 0.1658, 0.0486], ["Ga", 0.8325, 0.4989, 0.0485], ["Ga", 0.9975, 0.8335, 0.0495], ["Ga", 0.0011, 0.3346, 0.0488], ["N", 0.0, 0.5, 0.0617], ["N", 0.1667, 0.8333, 0.0617], ["N", 0.0, 0.0, 0.0617], ["N", 0.1667, 0.3333, 0.0617], ["N", 0.3333, 0.6667, 0.0617], ["N", 0.3333, 0.1667, 0.0617], ["N", 0.5, 0.5, 0.0617], ["N", 0.6667, 0.8333, 0.0617], ["N", 0.5, 0.0, 0.0617], ["N", 0.6667, 0.3333, 0.0617], ["N", 0.8333, 0.6667, 0.0617], ["N", 0.8333, 0.1667, 0.0617], ["Ga", 0.0, 0.5, 0.099], ["Ga", 0.1667, 0.8333, 0.099], ["Ga", 0.0, 0.0, 0.099], ["Ga", 0.1667, 0.3333, 0.099], ["Ga", 0.3333, 0.6667, 0.099], ["Ga", 0.3333, 0.1667, 0.099], ["Ga", 0.5, 0.5, 0.099], ["Ga", 0.6667, 0.8333, 0.099], ["Ga", 0.5, 0.0, 0.099], ["Ga", 0.6667, 0.3333, 0.099], ["Ga", 0.8333, 0.6667, 0.099], ["Ga", 0.8333, 0.1667, 0.099], ["N", 0.1667, 0.6667, 0.1112], ["N", 0.3333, 1.0, 0.1112], ["N", 0.1667, 0.1667, 0.1112], ["N", 0.3333, 0.5, 0.1112], ["N", 0.5, 0.8333, 0.1112], ["N", 0.5, 0.3333, 0.1112], ["N", 0.6667, 0.6667, 0.1112], ["N", 0.8333, 1.0, 0.1112], ["N", 0.6667, 0.1667, 0.1112], ["N", 0.8333, 0.5, 0.1112], ["N", 0.0, 0.8333, 0.1112], ["N", 1.0, 0.3333, 0.1112], ["Ga", 0.1667, 0.6667, 0.1486], ["Ga", 0.3333, 1.0, 0.1486], ["Ga", 0.1667, 0.1667, 0.1486], ["Ga", 0.3333, 0.5, 0.1486], ["Ga", 0.5, 0.8333, 0.1486], ["Ga", 0.5, 0.3333, 0.1486], ["Ga", 0.6667, 0.6667, 0.1486], ["Ga", 0.8333, 1.0, 0.1486], ["Ga", 0.6667, 0.1667, 0.1486], ["Ga", 0.8333, 0.5, 0.1486], ["Ga", 0.0, 0.8333, 0.1486], ["Ga", 1.0, 0.3333, 0.1486], ["N", 0.0, 0.5, 0.1608], ["N", 0.1667, 0.8333, 0.1608], ["N", 0.0, 0.0, 0.1608], ["N", 0.1667, 0.3333, 0.1608], ["N", 0.3333, 0.6667, 0.1608], ["N", 0.3333, 0.1667, 0.1608], ["N", 0.5, 0.5, 0.1608], ["N", 0.6667, 0.8333, 0.1608], ["N", 0.5, 0.0, 0.1608], ["N", 0.6667, 0.3333, 0.1608], ["N", 0.8333, 0.6667, 0.1608], ["N", 0.8333, 0.1667, 0.1608], ["Ga", 0.0, 0.5, 0.1981], ["Ga", 0.1667, 0.8333, 0.1981], ["Ga", 0.0, 0.0, 0.1981], ["Ga", 0.1667, 0.3333, 0.1981], ["Ga", 0.3333, 0.6667, 0.1981], ["Ga", 0.3333, 0.1667, 0.1981], ["Ga", 0.5, 0.5, 0.1981], ["Ga", 0.6667, 0.8333, 0.1981], ["Ga", 0.5, 0.0, 0.1981], ["Ga", 0.6667, 0.3333, 0.1981], ["Ga", 0.8333, 0.6667, 0.1981], ["Ga", 0.8333, 0.1667, 0.1981], ["N", 0.1667, 0.6667, 0.2103], ["N", 0.3333, 1.0, 0.2103], ["N", 0.1667, 0.1667, 0.2103], ["N", 0.3333, 0.5, 0.2103], ["N", 0.5, 0.8333, 0.2103], ["N", 0.5, 0.3333, 0.2103], ["N", 0.6667, 0.6667, 0.2103], ["N", 0.8333, 1.0, 0.2103], ["N", 0.6667, 0.1667, 0.2103], ["N", 0.8333, 0.5, 0.2103], ["N", 0.0, 0.8333, 0.2103], ["N", 1.0, 0.3333, 0.2103], ["H", 0.3333, 1.0, 0.2297], ["H", 0.1667, 0.1667, 0.2297], ["H", 0.3333, 0.5, 0.2297], ["H", 0.5, 0.8333, 0.2297], ["H", 0.6667, 0.6667, 0.2297], ["H", 0.6667, 0.1667, 0.2297], ["H", 0.8333, 0.5, 0.2297], ["H", 0.0, 0.8333, 0.2297], ["H", 1.0, 0.3333, 0.2297], ["O", 0.8721, 0.262, 0.5689], ["Ca", 0.5568, 0.2641, 0.6413], ["Ca", 0.3656, 0.8289, 0.8987], ["O", 0.1941, 0.9082, 0.5705], ["O", 0.7741, 0.398, 0.6225], ["O", 0.3987, 0.7023, 0.8044], ["O", 0.5031, 0.9079, 0.7229], ["O", 0.9812, 0.9175, 0.7868], ["O", 0.195, 0.2269, 0.9061], ["O", 0.0848, 0.7101, 0.6196], ["O", 0.9962, 0.1674, 0.6736], ["Ca", 0.1837, 0.4761, 0.8103], ["O", 0.6347, 0.8295, 0.6733], ["Sr", 0.9901, 0.505, 0.7565], ["O", 0.034, 0.2453, 0.8017], ["O", 0.9641, 0.9962, 0.733], ["O", 0.5184, 0.5338, 0.9619], ["O", 0.3044, 0.4957, 0.6726], ["O", 0.5362, 0.5326, 0.865], ["Ca", 0.9605, 0.3797, 0.9462], ["Ca", 0.9868, 0.8231, 0.5943], ["O", 0.9874, 0.5092, 0.6737], ["O", 0.8817, 0.3486, 0.8622], ["O", 0.4383, 0.728, 0.6201], ["Ca", 0.6867, 0.4588, 0.943], ["Sr", 0.3925, 0.681, 0.9557], ["O", 0.5271, 0.9517, 0.5694], ["Sr", 0.7572, 0.9833, 0.8811], ["O", 0.3046, 0.1149, 0.8545], ["Ca", 0.0207, 0.745, 0.8032], ["O", 0.3231, 0.1867, 0.9642], ["O", 0.8832, 0.4943, 0.9201], ["O", 0.5174, 0.3643, 0.9131], ["Ca", 0.3249, 0.8307, 0.5936], ["O", 0.7195, 0.9268, 0.7628], ["O", 0.2448, 0.6279, 0.5694], ["Ca", 0.1865, 0.2871, 0.6478], ["Sr", 0.3811, 0.0819, 0.9323], ["O", 0.6841, 0.2885, 0.9637], ["O", 0.4416, 0.3767, 0.6248], ["O", 0.2354, 0.8609, 0.7824], ["Sr", 0.5318, 0.6116, 0.6495], ["O", 0.4289, 0.0555, 0.6202], ["O", 0.6609, 0.8184, 0.8481], ["Ca", 0.7649, 0.7042, 0.8587], ["O", 0.9818, 0.8238, 0.6707], ["O", 0.5575, 0.0601, 0.8992], ["O", 0.7642, 0.7141, 0.6222], ["O", 0.9642, 0.7027, 0.7433], ["Sr", 0.2018, 0.9282, 0.6468], ["O", 0.9912, 0.9698, 0.9633], ["Ca", 0.9785, 0.4918, 0.5957], ["Sr", 0.0974, 0.9604, 0.8811], ["Sr", 0.2019, 0.6104, 0.6477], ["Ca", 0.3779, 0.3138, 0.8768], ["O", 0.2013, 0.2879, 0.5693], ["O", 0.59, 0.0614, 0.8229], ["Sr", 0.0929, 0.0838, 0.8235], ["Ca", 0.3608, 0.8773, 0.8166], ["Sr", 0.3217, 0.4982, 0.5948], ["O", 0.6431, 0.8501, 0.9654], ["Ca", 0.761, 0.302, 0.8966], ["Ca", 0.0859, 0.7281, 0.7046], ["Ca", 0.9466, 0.1235, 0.7657], ["Sr", 0.0634, 0.5967, 0.8587], ["Sr", 0.0849, 0.3927, 0.7033], ["O", 0.8874, 0.2032, 0.9134], ["O", 0.5845, 0.2991, 0.5702], ["O", 0.8678, 0.6234, 0.5706], ["O", 0.0844, 0.3866, 0.6214], ["O", 0.8791, 0.1733, 0.967], ["O", 0.2013, 0.4721, 0.8518], ["O", 0.422, 0.6755, 0.9128], ["O", 0.7593, 0.0351, 0.622], ["O", 0.7886, 0.7923, 0.9023], ["Ca", 0.4761, 0.0651, 0.8587], ["O", 0.1739, 0.3693, 0.9618], ["Ca", 0.5691, 0.6012, 0.9043], ["Sr", 0.3192, 0.1644, 0.5932], ["O", 0.3345, 0.8141, 0.8575], ["Ca", 0.3448, 0.3555, 0.9395], ["Ca", 0.5483, 0.9425, 0.6481], ["O", 0.6343, 0.1641, 0.6679], ["Ca", 0.7952, 0.8107, 0.9459], ["O", 0.1955, 0.8638, 0.9133], ["Ca", 0.4287, 0.6542, 0.8509], ["Ca", 0.0547, 0.2867, 0.8786], ["Ca", 0.8638, 0.2812, 0.6533], ["Ca", 0.0366, 0.1557, 0.9399], ["Sr", 0.3755, 0.7815, 0.7592], ["O", 0.2037, 0.6197, 0.7266], ["O", 0.216, 0.9747, 0.7123], ["Ca", 0.8945, 0.6197, 0.648], ["Sr", 0.6598, 0.1591, 0.5945], ["Sr", 0.4464, 0.0472, 0.701], ["O", 0.9103, 0.9456, 0.5696], ["Sr", 0.6699, 0.0637, 0.9443], ["Sr", 0.6558, 0.8939, 0.8073], ["Sr", 0.7516, 0.0273, 0.7191], ["Ca", 0.0547, 0.0155, 0.697], ["Ca", 0.4089, 0.7242, 0.6976], ["O", 0.9874, 0.7647, 0.8451], ["Sr", 0.9852, 0.159, 0.5962], ["Ca", 0.8491, 0.9269, 0.6508], ["O", 0.9771, 0.0782, 0.8609], ["O", 0.079, 0.5839, 0.9676], ["Ca", 0.1329, 0.9308, 0.7535], ["O", 0.4363, 0.9441, 0.9645], ["O", 0.8383, 0.6568, 0.964], ["O", 0.5363, 0.5744, 0.5703], ["O", 0.1188, 0.0726, 0.6232], ["Sr", 0.839, 0.2739, 0.8205], ["Ca", 0.664, 0.5027, 0.5951], ["Sr", 0.6559, 0.8245, 0.5932], ["Ca", 0.026, 0.7007, 0.9386], ["O", 0.0072, 0.5263, 0.8043], ["O", 0.9234, 0.2736, 0.7382], ["O", 0.3305, 0.8365, 0.6719], ["Ca", 0.8291, 0.8063, 0.7549]]}, "definitions": "The barrier for holes is the channel's valence edge less the insulator's, and that for electrons is the insulator's conduction edge less the channel's. By our own rule, the glass's valence edge passes over one filled level for every 20 anions, which in oxides usually puts it 0.2 to 0.7 eV under the highest, and with nitrogen can put it further. Its conduction edge passes over up to as many empty levels that are spread over fewer than ten atoms.", "notes_on_the_results": {"caveats": ["Half or more of this design's stacks partly crystallised, so its mean barriers aren't those of a wholly amorphous insulator."]}, "run_times": ["r²SCAN and HSE06 on the channel's crystal (4 atoms): 11 s on 16 vCPUs (Intel Xeon).", "melt, quench and vibrations of the glass with PET-MAD, 6 runs (110 atoms): 2,472 to 2,746 s each on 4 vCPUs (AMD EPYC).", "r²SCAN relaxation of the glass in the DFT code, 6 runs (110 atoms): 122 to 479 s each on 16 vCPUs (AMD EPYC, Intel Xeon).", "levels of the glass in the DFT code, once with HSE06 and twice with dielectric-dependent PBE0, 6 runs (110 atoms): 373 to 615 s each on 16 vCPUs (AMD EPYC, Intel Xeon).", "melt and quench of the insulator on the channel with PET-MAD, 10 runs (287 atoms): 620 to 2,067 s each on 16 vCPUs (AMD EPYC, Intel Xeon).", "r²SCAN relaxation of the stack in the DFT code, 10 runs (377 atoms): 573 to 1,447 s each on 16 vCPUs (AMD EPYC, Intel Xeon)."]}